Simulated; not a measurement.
{"formula": "MnFe2", "space_group": "I4/mmm", "property": "magnetocrystalline anisotropy and orbital moments", "method": {"name": "r²SCAN with spin–orbit coupling, in the projected form, by second variation, summed by tetrahedra", "program": "dft", "known_error": "On 20 ferromagnetic metals in our tests, given their measured structures and orders, it had the measured easy direction for 16 and the anisotropy constant within a factor of two for 10, but another order can reverse its sign. r²SCAN has no unique form for spins that can tilt. On 60 random magnets with small cells, in the DFT code but with smearing, older PAW data and coarser k-meshes, the spin–orbit part in its multicollinear form, which we trust less, differed from the projected form's by a median of 21%, and had the other sign for 6. In the projected form, second variation came within 10% of self-consistent runs for 56 of the 58 of those that had both."}, "notes": ["These values belong to the calculated collinear order, which may well not be the real one, and another order would have others.", "The anisotropy is for 0 K, and includes the dipolar energy. We haven't tested the orbital moments against measurements.", "The remaining notes are on the crystal's structure and ground state.", "r²SCAN puts the magnetic metals Cr, Fe and Co too low in energy beside many of their compounds, so one that has been made can seem unstable, most of all where that element is among its competing phases.", "r²SCAN can give a metal moments that are too large, or that the real one lacks, and can choose the wrong order.", "r²SCAN's large moments on Mn made several metals' volumes over 5% too large in our tests."], "caution": "The crystal's structure or ground state is in some doubt; see the notes after the results.", "structure": {"cell": {"a": 2.94, "c": 8.5}, "sites": [["Mn", "2a", 0, 0, 0], ["Fe", "4e", 0, 0, 0.3272]], "relaxed_in": "r²SCAN", "starting_structure": "a calculated one from the Alexandria database"}, "values": {"anisotropy_constant_MJ_per_m3": -1.46, "anisotropy_energy_meV_per_magnetic_atom": -0.11, "easy_plane_at_right_angles_to": "c", "direction_is_clear_of_the_k_point_error": true, "orbital_moments_μB": {"spins along c": {"Mn": 0.006, "Fe": 0.053}, "spins along a": {"Mn": 0.006, "Fe": 0.048}}}, "ground_state": {"method": "r²SCAN", "program": "dft", "energy_above_hull_meV_per_atom": 101, "magnetic_order": "antiferromagnetic", "kind_of_order_is_decided_in_this_method": false}, "notes_on_the_results": {"notes": ["In the calculated order, spins are parallel out to 2.46 Å, and opposed in half of the Fe–Mn pairs at 2.55 Å and in half at 2.78 Å. The real crystal's pattern can be another.", "Spin–orbit coupling is added to the collinear state by second variation. In r²SCAN the spin moments within atomic spheres are Mn ±3.26; Fe ±2.75 and ±2.61 μB. The magnetic atoms are taken to be those of Mn and Fe.", "The spins lie in the plane at right angles to c. Along c they cost 0.112 meV per magnetic atom more, so K = −1.46 MJ/m³, to within about 0.15 from the k-points and how they are summed. The order has less symmetry than the crystal, and these directions are for one of its domains.", "In meV per magnetic atom, the energy along a less that along c is made of +0.009 from spin–orbit coupling in second variation with smearing, +0.023 from removing the smearing and −0.144 from the dipolar fields between the atoms (without a sample's shape). Half the change in each element's spin–orbit energy is Mn −0.017, Fe +0.025. That splits what two elements cause together equally between them, and would add up to the first part if second order were exact. The shares leave out what removing the smearing adds, so they are at best a rough guide to which element causes the anisotropy.", "Orbital moments are means over a site's atoms, projected on orthogonalised (Löwdin) atomic orbitals, in second variation, and positive where parallel to the atom's spin.", "The dipolar part is summed over the spin density of the run without spin–orbit coupling. It leaves out each atom's field on itself, taking an atom to be all the points that lie nearest to it. With touching spheres as the atoms, it would be −0.142 meV per magnetic atom, in place of −0.144.", "In its projected form, r²SCAN sees the spin density only along the direction that is being tested, so a tilt of the spins away from that direction has no exchange field.", "The finest k-mesh has 10,935 points. The directions' energies are summed on it by tetrahedra, which have no smearing but converge more slowly with the k-mesh. The density, the spin and orbital moments and the elements' shares have a Gaussian smearing of 0.1 eV. The PAW data and the cutoff, of 561 eV, are the defaults of the DFT code.", "The remaining notes are on the crystal's structure and ground state.", "The crystal's relaxation began in space group Cmcm with 6 atoms in the primitive cell, and ended within 0.03 Å of the higher symmetry of space group I4/mmm.", "Against the structure on which the magnetic orders were first compared, the lowest one's relaxation strains the crystal by up to 3.1% and shifts atoms by up to 0.09 Å."]}, "run_times": {"this_property": ["r²SCAN single point (12 atoms, 405 k-points, spin-polarised): 20 s on 4 vCPUs (Intel Xeon).", "NumPy and SciPy, dipolar sum over the spin density: 2 s on 4 vCPUs (Intel Xeon).", "r²SCAN single point with force-theorem magnetic anisotropy, continued from the converged state, 2 runs (12 atoms, 405 k-points, spin-polarised): 7.9 min (3,240-point k-mesh for the non-self-consistent bands) and 19 min (10,935-point k-mesh for the non-self-consistent bands) on 4 vCPUs (Intel Xeon).", "Together these used 1.8 vCPU-hours."]}}